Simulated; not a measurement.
{"formula": "BiMgRuO6", "space_group": "P-31c", "property": "magnetic ground state among collinear orders", "method": {"name": "r²SCAN", "program": "dft", "known_error": "On insulators without a U in our tests, it told rightly whether a magnet has a net moment or is an antiferromagnet in 124 of 135, missed measured ordered moments by 0.4 μB on average, and gave an order to 9 of 22 that really have none. Its competing phases and elements may have used any of our builds. Put on one zero, their energies agreed within 0.13 meV per atom in nine of ten, but about one magnetic run in fifty ended in another state."}, "notes": ["The moments are spins alone, and a site's is that within a sphere whose radius is about 0.4 of its atom's shortest bond. That holds only a third to three quarters of a 4d or 5d ion's spin.", "The values with spin–orbit coupling rest on a further run, with no atom moved and the spins started along c. All the others leave it out.", "The magnetic orders were compared without spin–orbit coupling, which is strong on Ru, and can change which is lowest."], "caution": "Some of these results are doubtful; see the notes after them.", "values": {"magnetic_order": "antiferromagnetic", "kind_of_order_is_decided_in_this_method": false, "net_moment_μB_per_formula_unit": 0.0, "site_moments_μB": {"Ru": [1.37, -1.37], "O": [0.12, -0.12, 0.07, -0.07]}, "with_spin_orbit": {"sizes_of_spin_moments_μB": {"Ru": 1.37}}, "without_it_on_the_same_k_points": {"sizes_of_spin_moments_μB": {"Ru": 1.37}}, "list_of_orders": [{"order": "the ground state's order (spins opposed in 2/3 of the Ru–Ru pairs at 5.28 Å and 2/3 at 5.38 Å)", "energy_meV_per_magnetic_atom": -129}, {"order": "spins opposed in 2/3 of the Ru–Ru pairs at 5.28 Å and half at 5.38 Å", "energy_meV_per_magnetic_atom": -128}, {"order": "spins opposed in 2/3 of the Ru–Ru pairs at 5.28 Å and 1/3 at 5.38 Å", "energy_meV_per_magnetic_atom": -127}, {"order": "spins opposed in none of the Ru–Ru pairs at 5.28 Å and all at 5.38 Å", "energy_meV_per_magnetic_atom": -6.7}, {"order": "parallel spins", "energy_meV_per_magnetic_atom": 0}]}, "structure": {"cell": {"a": 5.284, "c": 8.852}, "sites": [["Bi", "2c", "1/3", "2/3", 0.25], ["Mg", "2b", 0, 0, 0], ["Ru", "2d", "2/3", "1/3", 0.25], ["O", "12i", 0.0273, 0.3596, 0.629]], "relaxed_in": "r²SCAN", "starting_structure": "a calculated one from the Alexandria database"}, "ground_state": {"method": "r²SCAN", "program": "dft", "energy_above_hull_meV_per_atom": 80}, "notes_on_the_results": {"notes": ["By their coarse meshes of k-points, the list's energies can be several meV off.", "The magnetic order is undecided, since the states that were compared may fill their orbitals differently. The values are for the one that ends lowest. Spins are opposed in 2/3 of the Ru–Ru pairs at 5.28 Å and in 2/3 at 5.38 Å. The spins form alternating (110) layers, 2.6 Å apart.", "This is the lowest state found from 15 collinear starts. The list's distances and energies, per Ru, are from rougher runs with fewer k-points, on one structure close to the final one. With the two compared states relaxed and with the full k-points, this state lies 120 meV per Ru below parallel spins. The list leaves out further states, from −3.4 up.", "The starting structure's symmetry leaves electrons in a partly filled degenerate level, which this order's lower symmetry splits. Parallel spins weren't found with it split alike, so the difference between the two isn't a coupling of spins alone.", "The ground state's band edges weren't searched for again with spin–orbit coupling, so its gap with that may be too wide.", "Without a U, the gap in r²SCAN of a compound with moments on an open d shell can be several times too narrow."]}}